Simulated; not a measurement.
{"formula": "KAgO", "space_group": "I4/mmm", "property": "band gap", "method": {"name": "HSE06, without phonons or spin–orbit coupling, but for the values that name the coupling", "program": "dft", "known_error": "In our tests on 80 compounds of Cu or Ag, HSE06 missed the measured gap by 0.35 eV on average, and was usually too narrow."}, "notes": ["Coordinates of k are in the reciprocal axes of the conventional cell."], "values": {"band_gap_eV": 2.94, "gap_type": "direct", "valence_top_at": "Γ", "conduction_bottom_at": "Γ", "least_direct_gap_eV": 2.94, "band_gap_with_spin_orbit_eV": 2.94}, "structure": {"cell": {"a": 9.837, "c": 5.447}, "sites": [["K", "8i", 0.3213, 0, 0], ["Ag", "8h", 0.3513, 0.3513, 0], ["O", "8j", 0.2049, 0.5, 0]], "relaxed_in": "r²SCAN", "starting_structure": "a measured one from the Crystallography Open Database"}, "ground_state": {"method": "r²SCAN", "program": "dft", "energy_above_hull_meV_per_atom": 0, "band_gap_eV": 1.9, "magnetic_order": "none"}, "notes_on_the_results": {"notes": ["The valence bands are as high at the zone-boundary point k = (1, 0, 0), to within 0.01 eV.", "Spin–orbit coupling doesn't change the gap in r²SCAN on this structure, and so is taken not to change HSE06's."]}, "run_times": {"this_property": ["HSE06 single point with band energies (12 atoms, 45 k-points, bands at 4 k-points): 41 s on 16 vCPUs (AMD EPYC).", "r²SCAN+SOC single point with band energies (12 atoms, 45 k-points, with a search for the band edges over many further k-points): 13 s on 16 vCPUs (AMD EPYC).", "Together these used 14 vCPU-minutes.", "Of these, the runs added for a study of the band edges with spin–orbit coupling (methods run: r²SCAN+SOC) used 3.5 vCPU-minutes.", "A calculation may also rest on runs that weren't added for it."]}}